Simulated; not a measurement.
{"formula": "CsI", "space_group": "Pm-3m", "property": "the optical frequencies, with the atoms that move in each", "method": {"name": "lattice dynamics at Γ, starting from the crystal as relaxed in r²SCAN+D4", "program": "our DFT code", "run_in": "r²SCAN+D4", "as_run": ["Our DFT code calculated the vibrations at Γ from displacements in r²SCAN+D4, for the relaxed crystal."], "in_general": "The harmonic frequencies at the zone centre of the primitive cell are calculated in the ground state's own method and magnetic order, for a metal or an insulator. They leave out the longitudinal shift, anharmonicity and the rest of the zone, so they can't show that a crystal is stable. Against 15 or more crystals' measurements, r²SCAN's and HSE06's highest frequency was typically 2 or 3% off, more if soft. Our DFT code gives the force constants, or VASP the forces on displaced atoms, from which our own scripts take them. The scripts impose the crystal's symmetry and the acoustic sum rule, and find the modes."}, "notes": ["Our DFT code calculated the vibrations at Γ from displacements in r²SCAN+D4, for the relaxed crystal."], "values": {"lowest_optical_vibration_at_Γ_in_cm⁻¹": 60, "highest_vibration_at_Γ_without_the_longitudinal_shift_in_cm⁻¹": 60}, "structure": {"cell": {"a": 4.583}, "sites": [["Cs", "1a", 0, 0, 0], ["I", "1b", 0.5, 0.5, 0.5]], "relaxed_in": "r²SCAN+D4", "starting_structure": "a measured one from the Crystallography Open Database"}, "notes_on_the_results": {"notes": ["Optical vibrations at Γ in cm⁻¹: 60 (×3). Its kinetic energy is 51% I and 49% Cs. In a polar crystal these are the transverse frequencies.", "Each element's frequency in cm⁻¹, if one of its atoms moved in every primitive cell, all in step, with the other atoms held, as a root mean square over sites and directions: Cs 42 and I 43. The root mean square of all the frequencies at Γ, with the three acoustic ones as zero, is 42 cm⁻¹."]}, "run_times": {"this_calculation": ["Our DFT code, r²SCAN+D4 finite-difference Γ-point phonons with their ground state (2 atoms, 5×5×5 k-mesh): 7 s on 4 vCPUs (Intel Xeon)."]}}